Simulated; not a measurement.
{"material": "amorphous SiO₂/largely crystalline HfO₂ with an oxide layer of 50% Lu and 50% Ti", "family": "dipole layers between amorphous silica and largely crystalline hafnia", "design": {"dopant": "Lu", "codopant": "Ti", "share": 50}, "added_cations_1e14_per_cm2": {"Lu": 3.63, "Ti": 3.63}, "method": "Learned potentials made this structure. NEP89 quenched the two films, and PET-MAD relaxed them, and then, with every mass set to 25 u, melted the middle of the stack at 5000 K, held it at 3200 K for 4.5 ps, cooled it to 1400 K in 9 ps and then to 100 K, and relaxed it. r²SCAN at 500 eV (PAW, Γ point, dipole correction) then relaxed it for up to 12 steps, towards 0.12 eV/Å. Atoms tagged 0 stayed where the potentials put them, and those tagged 2 moved as one body. The undoped stacks' and crystalline oxides' values were calculated beforehand in the DFT code, with the same PAW files. A threshold shift is the vacuum step of a blank, which is the same stack with a layer of HfO₂, less this stack's.", "check_against_measurements": "This method missed its check: for six elements, differences between mean shifts were 0.32 V off, where 0.25 was allowed and predicting no change gives 0.44. That supports a large change's direction, and not its size. The other quantities are unchecked. No measured shift was compared for Lu. Measured with Ti alone, in other stacks: about +0.25 V for 1 nm of its oxide (Maeng et al., Applied Physics Letters 96, 082905, 2010).", "limits": "There is no silicon channel, gate metal or fixed charge, and the layer was put at the interface by hand. The potentials have no explicit long-range electrostatics. PET-MAD's energies favour large dipoles more than r²SCAN's do, so it probably exaggerates differences between layers. The slab's free faces can set its gap. The melt's height is fixed by an assumed volume for each oxide, which the added thickness mostly repeats.", "note": "This is one small glass. Its step scatters from glass to glass by 0.6 to 1.2 V, depending on the layer, so only the mean of many is a prediction. A state's shares are as the DFT code divides it among the atoms, and another division would give other shares.", "zero_of_the_shifts": "The blank only adds HfO₂ to HfO₂, which should shift nothing, yet its vacuum step lies 0.26 ± 0.05 V from that of the stack with no layer, for an unknown cause. So the zero of these shifts is unsure by about that much, and those from the blank were mostly more negative than the measured ones. This layer's mean shift is negative from the blank and positive from the stack with no layer, so the calculation doesn't show which way it moves a threshold.", "threshold_shift_of_all_cells_V": {"mean": -0.128, "standard_error": 0.069, "cells": 127, "mean_from_the_stack_with_no_layer": 0.135}, "r2SCAN": {"vacuum_step_hafnia_less_silica_eV": -1.389, "slab_gap_eV": 3.331, "highest_filled_state_shares": {"Si": 0.02, "O": 0.94, "Hf": 0.02, "Ti": 0.01, "Lu": 0.01}, "lowest_empty_state_shares": {"Si": 0.01, "O": 0.21, "Hf": 0.01, "Ti": 0.77, "Lu": 0.01}, "threshold_shift_V": 0.768, "largest_force_left_eV_per_angstrom": 0.087, "dopants": {"Lu": {"effective_coordination_number": 5.15, "oxygen_bond_angstrom": 2.188, "share_of_its_oxygens_on_Si": 0.52, "share_of_its_oxygens_on_Hf": 0.62}, "Ti": {"effective_coordination_number": 4.11, "oxygen_bond_angstrom": 1.847, "share_of_its_oxygens_on_Si": 0.56, "share_of_its_oxygens_on_Hf": 0.31}}, "Si_O_Si_bridges": 38, "oxygens_on_one_Si": 20, "O_O_bonds": 0}, "structure_from_the_learned_potentials": {"cell_angstrom": [10.5, 10.5, 29.0], "elements": "Si O O Si Si O O O O Si O O O Si O Si O Si O O O O Si O Si Si Si Si O O Si O O O Si Si Si Si O O O O Si O O O Si O O O O O O O O Si O O O O O O O O O Si O Si O Si O Si O O O Hf O O Hf O Hf Hf Hf O O Hf Hf O Hf O O O Hf O Hf O O O O O Hf Hf O O Hf O Hf O O O O O O Hf Hf O O Hf O O O O O Hf O Hf O O O Hf O Hf O O O Hf Hf O O Hf O O O O O O O Ti O Ti Lu O O O O O O Ti O Lu O O Lu Lu O Ti", "tags": "0111101011101010110111000111001100110100100001010011111111011110001000012122112121212112222112111121222122111121111221221211222222122112121121211111111111111111111111", "positions_angstrom": [[6.169, 8.598, 8.4], [8.54, 9.868, 12.14], [9.72, 3.156, 9.691], [9.561, 9.966, 10.893], [9.576, 5.438, 13.393], [3.147, 6.063, 6.641], [2.949, 5.025, 10.799], [7.966, 6.501, 5.898], [5.41, 7.998, 9.701], [1.859, 6.196, 10.344], [0.423, 5.465, 10.452], [3.481, 0.656, 8.061], [5.345, 0.748, 12.789], [1.668, 5.991, 7.331], [8.126, 5.567, 14.027], [1.436, 3.488, 6.032], [5.59, 8.161, 12.261], [8.36, 9.686, 13.761], [7.749, 8.847, 8.592], [0.131, 4.826, 14.444], [5.213, 1.109, 10.078], [2.132, 7.553, 11.153], [9.06, 3.06, 6.378], [9.16, 4.525, 7.022], [2.323, 1.757, 8.248], [10.394, 3.998, 10.902], [3.296, 1.976, 16.996], [2.691, 3.402, 10.774], [2.502, 4.258, 5.019], [5.231, 5.897, 5.241], [8.602, 7.709, 9.384], [9.452, 4.39, 12.145], [0.892, 1.212, 8.77], [1.892, 6.64, 8.811], [0.393, 8.041, 14.026], [0.187, 4.666, 16.053], [6.396, 6.218, 6.385], [6.05, 7.254, 11.024], [6.425, 4.864, 7.322], [9.197, 1.808, 7.411], [10.215, 6.945, 13.056], [5.918, 7.503, 7.241], [6.14, 3.351, 6.745], [2.119, 2.193, 6.696], [5.834, 2.175, 7.815], [2.859, 2.902, 9.25], [3.899, 4.96, 5.668], [5.563, 5.726, 11.366], [10.445, 3.09, 5.437], [4.702, 3.563, 5.996], [3.861, 2.032, 15.528], [3.268, 0.03, 11.434], [1.207, 3.123, 11.344], [7.859, 0.56, 14.448], [7.64, 7.058, 10.533], [4.49, 1.114, 11.521], [3.85, 2.693, 11.666], [9.125, 0.627, 9.848], [7.493, 2.953, 5.863], [9.682, 3.411, 16.445], [0.566, 10.239, 11.438], [9.764, 8.533, 10.143], [7.261, 2.82, 15.453], [9.209, 6.753, 8.229], [0.376, 6.528, 6.41], [5.028, 0.92, 8.479], [9.92, 9.338, 14.314], [9.854, 1.72, 8.893], [5.696, 10.062, 7.979], [9.309, 6.097, 6.781], [1.32, 4.409, 7.392], [2.068, 7.746, 16.43], [7.352, 10.152, 22.163], [3.108, 4.789, 13.658], [2.098, 2.417, 23.929], [5.602, 3.788, 22.454], [9.387, 6.415, 19.499], [3.985, 8.863, 18.402], [3.854, 6.372, 23.556], [2.177, 8.906, 20.276], [2.102, 3.787, 22.456], [5.69, 9.945, 17.866], [9.101, 9.038, 22.456], [5.559, 0.872, 20.0], [5.604, 5.226, 23.98], [7.308, 2.022, 19.818], [0.459, 7.622, 19.784], [7.35, 7.626, 21.972], [0.354, 6.373, 23.556], [0.349, 7.625, 21.972], [9.102, 7.668, 23.929], [5.628, 8.308, 20.325], [2.266, 10.03, 18.451], [5.604, 10.477, 23.979], [5.712, 4.605, 18.25], [4.021, 0.818, 17.958], [6.974, 5.699, 19.378], [9.006, 3.521, 20.339], [2.099, 7.667, 23.931], [1.724, 8.901, 13.531], [2.101, 9.037, 22.458], [7.354, 6.373, 23.556], [3.846, 7.625, 21.973], [9.631, 0.459, 16.634], [0.352, 1.124, 23.554], [0.352, 10.151, 22.166], [0.362, 2.421, 19.914], [4.228, 5.855, 18.833], [2.026, 1.069, 19.746], [1.866, 4.674, 16.327], [0.348, 2.375, 21.97], [5.264, 6.022, 14.18], [0.345, 9.283, 18.452], [8.86, 4.768, 18.354], [7.481, 7.509, 19.881], [9.102, 10.476, 23.98], [3.845, 2.375, 21.97], [6.725, 4.727, 15.106], [0.354, 4.902, 22.167], [2.102, 10.476, 23.98], [2.202, 3.504, 20.373], [5.599, 2.418, 23.925], [0.302, 3.887, 18.634], [3.738, 7.481, 19.874], [2.105, 5.225, 23.981], [3.852, 1.124, 23.554], [9.099, 2.418, 23.925], [3.852, 4.901, 22.166], [5.6, 7.668, 23.928], [9.102, 3.789, 22.454], [7.32, 3.278, 18.326], [7.353, 1.124, 23.553], [3.851, 10.151, 22.166], [9.272, 1.075, 19.653], [3.649, 3.194, 18.1], [5.601, 9.039, 22.455], [3.932, 2.062, 19.916], [7.347, 2.377, 21.969], [5.487, 3.473, 20.176], [8.958, 10.07, 18.375], [9.103, 5.227, 23.98], [9.084, 8.842, 20.293], [7.353, 4.904, 22.164], [1.964, 6.34, 20.249], [2.175, 9.369, 16.433], [1.768, 1.407, 17.071], [5.725, 3.574, 13.533], [8.94, 1.882, 15.547], [7.486, 8.459, 14.245], [2.035, 9.28, 11.738], [5.77, 1.445, 14.672], [7.25, 0.718, 18.103], [0.822, 7.405, 15.434], [5.514, 9.933, 15.915], [7.23, 5.328, 16.941], [3.402, 7.125, 15.711], [1.832, 7.19, 17.94], [3.455, 5.268, 15.331], [4.864, 4.586, 16.283], [2.18, 4.926, 18.652], [10.28, 1.797, 14.43], [7.378, 8.671, 18.19], [5.484, 8.213, 14.305], [0.904, 0.333, 15.384], [10.013, 5.774, 16.997], [4.755, 4.808, 12.737]]}, "structure_after_r2SCAN": {"cell_angstrom": [10.5, 10.5, 29.0], "elements": "Si O O Si Si O O O O Si O O O Si O Si O Si O O O O Si O Si Si Si Si O O Si O O O Si Si Si Si O O O O Si O O O Si O O O O O O O O Si O O O O O O O O O Si O Si O Si O Si O O O Hf O O Hf O Hf Hf Hf O O Hf Hf O Hf O O O Hf O Hf O O O O O Hf Hf O O Hf O Hf O O O O O O Hf Hf O O Hf O O O O O Hf O Hf O O O Hf O Hf O O O Hf Hf O O Hf O O O O O O O Ti O Ti Lu O O O O O O Ti O Lu O O Lu Lu O Ti", "tags": "0111101011101010110111000111001100110100100001010011111111011110001000012122112121212112222112111121222122111121111221221211222222122112121121211111111111111111111111", "positions_angstrom": [[6.169, 8.598, 8.4], [8.712, 9.808, 12.16], [9.783, 3.149, 9.71], [9.666, 9.945, 10.87], [9.902, 5.349, 13.434], [3.147, 6.063, 6.641], [3.026, 5.062, 10.732], [7.966, 6.501, 5.898], [5.439, 7.99, 9.716], [1.912, 6.208, 10.341], [0.486, 5.459, 10.487], [3.481, 0.656, 8.061], [5.519, 0.804, 12.763], [1.668, 5.991, 7.331], [8.507, 5.547, 14.156], [1.436, 3.488, 6.032], [5.64, 8.122, 12.285], [8.6, 9.578, 13.776], [7.749, 8.847, 8.592], [0.506, 4.712, 14.422], [5.274, 1.099, 10.065], [2.223, 7.577, 11.133], [9.06, 3.06, 6.378], [9.16, 4.525, 7.022], [2.323, 1.757, 8.248], [10.513, 3.964, 10.911], [3.711, 1.931, 17.002], [2.826, 3.446, 10.745], [2.502, 4.258, 5.019], [5.231, 5.897, 5.241], [8.627, 7.727, 9.374], [9.631, 4.298, 12.215], [0.892, 1.212, 8.77], [1.892, 6.64, 8.811], [0.664, 7.966, 14.014], [0.567, 4.558, 16.034], [6.396, 6.218, 6.385], [6.108, 7.245, 11.025], [6.425, 4.864, 7.322], [9.197, 1.808, 7.411], [10.544, 6.841, 13.044], [5.918, 7.503, 7.241], [6.14, 3.351, 6.745], [2.119, 2.193, 6.696], [5.834, 2.175, 7.815], [2.929, 2.892, 9.229], [3.899, 4.96, 5.668], [5.669, 5.699, 11.336], [10.445, 3.09, 5.437], [4.702, 3.563, 5.996], [4.33, 2.057, 15.563], [3.346, 0.148, 11.514], [1.354, 3.117, 11.321], [8.172, 0.466, 14.482], [7.697, 7.092, 10.55], [4.617, 1.178, 11.532], [4.029, 2.776, 11.632], [9.162, 0.618, 9.867], [7.493, 2.953, 5.863], [10.13, 3.265, 16.433], [0.687, 10.204, 11.388], [9.827, 8.535, 10.083], [7.643, 2.762, 15.465], [9.209, 6.753, 8.229], [0.376, 6.528, 6.41], [5.028, 0.92, 8.479], [10.143, 9.205, 14.323], [9.854, 1.72, 8.893], [5.696, 10.062, 7.979], [9.309, 6.097, 6.781], [1.32, 4.409, 7.392], [2.396, 7.666, 16.408], [7.762, 10.128, 22.175], [3.469, 4.663, 13.691], [2.508, 2.392, 23.941], [6.013, 3.764, 22.465], [9.795, 6.419, 19.471], [4.37, 8.816, 18.388], [4.264, 6.347, 23.568], [2.591, 8.896, 20.274], [2.512, 3.762, 22.468], [6.084, 9.892, 17.871], [9.512, 9.014, 22.468], [5.963, 0.86, 20.042], [6.015, 5.202, 23.992], [7.72, 1.982, 19.832], [0.867, 7.609, 19.798], [7.761, 7.602, 21.984], [0.764, 6.349, 23.568], [0.759, 7.601, 21.984], [9.512, 7.644, 23.941], [6.041, 8.315, 20.32], [2.662, 9.996, 18.428], [6.014, 10.452, 23.991], [6.115, 4.582, 18.298], [4.444, 0.79, 17.976], [7.392, 5.678, 19.404], [9.413, 3.5, 20.357], [2.509, 7.642, 23.943], [1.944, 8.917, 13.519], [2.511, 9.013, 22.469], [7.764, 6.349, 23.567], [4.257, 7.601, 21.985], [10.026, 0.361, 16.613], [0.762, 1.1, 23.566], [0.762, 10.127, 22.178], [0.767, 2.408, 19.925], [4.633, 5.84, 18.856], [2.414, 1.063, 19.7], [2.239, 4.609, 16.327], [0.758, 2.35, 21.982], [5.616, 5.931, 14.192], [0.751, 9.256, 18.467], [9.246, 4.757, 18.369], [7.894, 7.497, 19.888], [9.512, 10.452, 23.991], [4.256, 2.35, 21.982], [7.087, 4.657, 15.142], [0.764, 4.878, 22.178], [2.513, 10.451, 23.992], [2.603, 3.488, 20.39], [6.01, 2.394, 23.937], [0.7, 3.866, 18.636], [4.154, 7.466, 19.893], [2.515, 5.201, 23.993], [4.263, 1.1, 23.566], [9.509, 2.394, 23.937], [4.262, 4.877, 22.178], [6.01, 7.643, 23.939], [9.512, 3.764, 22.466], [7.726, 3.242, 18.352], [7.763, 1.1, 23.564], [4.262, 10.126, 22.178], [9.692, 1.057, 19.629], [4.005, 3.154, 18.115], [6.012, 9.014, 22.467], [4.33, 2.034, 19.933], [7.758, 2.353, 21.981], [5.876, 3.458, 20.184], [9.359, 10.034, 18.369], [9.513, 5.202, 23.991], [9.485, 8.829, 20.304], [7.763, 4.879, 22.176], [2.374, 6.334, 20.252], [2.534, 9.283, 16.422], [2.202, 1.312, 16.994], [6.145, 3.505, 13.508], [9.309, 1.794, 15.544], [7.671, 8.379, 14.211], [2.183, 9.308, 11.714], [6.154, 1.392, 14.632], [7.641, 0.674, 18.13], [1.159, 7.338, 15.401], [5.848, 9.885, 15.936], [7.608, 5.276, 16.97], [3.734, 7.046, 15.685], [2.162, 7.107, 17.91], [3.828, 5.172, 15.357], [5.246, 4.555, 16.327], [2.586, 4.902, 18.658], [10.606, 1.668, 14.38], [7.785, 8.631, 18.185], [5.667, 8.13, 14.338], [1.268, 0.228, 15.323], [10.356, 5.675, 16.937], [5.096, 4.716, 12.774]]}, "run_times": ["melt and quench of 2 cells with the learned potential PET-MAD, 64 runs (166 atoms): 2,174 to 5,168 s each on 4 vCPUs (AMD EPYC, Intel Xeon).", "r²SCAN relaxation, 128 runs (166 atoms): 127 to 1,199 s each on 16 vCPUs (AMD EPYC, Intel Xeon).", "HSE06 single point, 3 runs (166 atoms): 508 to 997 s each on 16 vCPUs (AMD EPYC, Intel Xeon)."]}